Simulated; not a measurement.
{"formula": "Bi4Ge3O12", "space_group": "I-43d", "property": "the gap and the moments in a hybrid functional", "method": {"name": "a hybrid functional, starting from the crystal as relaxed in r²SCAN", "program": "dft", "settings": {"hybrid": "r2SCAN0"}, "run_in": "r²SCAN0", "as_run": ["The DFT code calculated the crystal as relaxed in r²SCAN, with no atom moved, in r²SCAN0, which has 25% exact exchange at every range, with the rest of exchange and correlation from r²SCAN."], "in_general": "Bands and any moments are made self-consistent in the hybrid from the ground state's magnetic order, with atoms held and without spin–orbit coupling. The less a crystal screens, the more exact exchange it needs. In our tests against 125 nonmagnetic solids' measured gaps, HSE06 was mostly nearer where PBE0 gave under 5 eV, which averaged 0.5 too wide. PBE0 was nearer above. Beyond 6.5 eV both fell short. The DFT code gives the levels and the moments, and our own scripts find the band edges among them.", "caveats": ["Spin–orbit coupling, which is left out, may narrow this gap. In our tests on 266 insulators with bismuth, pooled over methods from PBE and r²SCAN to hybrids and G₀W₀, it took 0.45 eV off the gap in the median, and up to 1.7."]}, "notes": ["The DFT code calculated the crystal as relaxed in r²SCAN, with no atom moved, in r²SCAN0, which has 25% exact exchange at every range, with the rest of exchange and correlation from r²SCAN."], "structure": {"cell": {"a": 10.543}, "sites": [["Bi", "16c", 0.0865, 0.0865, 0.0865], ["Ge", "12a", 0.375, 0, 0.25], ["O", "48e", 0.0383, 0.1238, 0.6804]], "relaxed_in": "r²SCAN", "starting_structure": "a measured one from the Crystallography Open Database"}, "values": {"band_gap_by_r²SCAN0_in_eV": 6.02}, "notes_on_the_results": {"notes": ["Band gap (r²SCAN0): 6.02 eV, indirect, from H to a point near k = (0.73, 0.07, 0). At their nearest, the two edges' k-points lie 0.16 Å⁻¹ apart. The least direct gap is 6.05 eV, at a point near k = (0.8, 0, 0). Spin–orbit coupling, which is left out, may narrow this gap. In our tests on 266 insulators with bismuth, pooled over methods from PBE and r²SCAN to hybrids and G₀W₀, it took 0.45 eV off the gap in the median, and up to 1.7. r²SCAN's own gap is 4.18 eV, and its least direct gap is 4.21 eV. Here k is in the reciprocal axes of the conventional cell."]}, "run_times": {"this_calculation": ["r²SCAN0 single point with band energies (38 atoms, 2×2×2 k-mesh, bands at 3 k-points): 93 s on 16 vCPUs (AMD EPYC)."]}}